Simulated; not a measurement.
{"formula": "Ga2SnGeS6", "space_group": "Fdd2", "property": "relaxed structure and formation energy", "method": {"name": "r²SCAN+rVV10", "program": "dft", "known_error": "On compounds with a large volume per atom in our tests, it missed measured formation enthalpies by 0.06 eV per atom and volumes by 1.7% on average. Its competing phases and elements may have used any of our builds. Put on one zero, their energies agreed within 0.13 meV per atom in nine of ten, but about one magnetic run in fifty ended in another state."}, "notes": ["The values with spin–orbit coupling rest on a further run, with no atom moved. All the others leave it out.", "The hull is built from a list of measured and predicted phases of these elements, in the same method. Most of those were relaxed by a learned potential and then loosely by DFT, which in a few left the potential's cell as it was.", "A label such as Ga1 counts that element's sites, in the structure's order.", "Our list of phases has no other structure of this formula, so none was compared.", "The gap in r²SCAN+rVV10 is typically 20 to 30% too narrow, by our tests."], "caution": "Some of these results are doubtful; see the notes after them.", "values": {"formation_energy_eV_per_atom": -0.593, "energy_above_hull_meV_per_atom": 48, "cohesive_energy_eV_per_atom": 3.8, "band_gap_eV": 1.51, "gap_is_direct": true, "least_direct_gap_eV": 1.51, "density_g_per_cm3": 3.68, "volume_Å3_per_atom": 23.61, "magnetic_order": "none", "formation_energy_with_spin_orbit_eV_per_atom": -0.59, "band_gap_with_spin_orbit_eV": 1.51, "least_direct_gap_with_spin_orbit_eV": 1.51, "dimensions_of_bonding": 3, "is_polar": true, "nearest_neighbours_Å": {"Ge–S": 2.2, "Ga–S": 2.21, "Sn–S": 2.84}, "neighbours": {"Ga1 and Ga2": "4 S at 2.21 to 2.33 Å [GaS₄ tetrahedron, angles 97 to 120°]", "Sn": "6 S at 2.84 to 3.36 Å [1 more S at 3.50 Å]", "Ge1 and Ge2": "4 S at 2.20 to 2.28 Å [GeS₄ tetrahedron, angles 100 to 120°]", "S1 and S5": "1 Ge at 2.20 to 2.24 Å, 1 Ga at 2.27 to 2.33 Å (Ge–S–Ga 100 to 106°) and 1 Sn at 2.86 to 3.12 Å", "S2": "2 Ga at 2.27 and 2.28 Å (101° apart) and 2 Sn at 2.84 and 3.30 Å", "S3": "2 Ga at 2.21 and 2.25 Å (104° apart)", "S4": "2 Ge at 2.28 Å (104° apart) and 1 Sn at 3.36 Å", "S6": "2 Ga at 2.25 Å (104° apart) and 1 Sn at 2.84 Å"}, "shortest_distances_of_other_pairs_Å": {"Ga–Sn": 3.47, "Ga–Ge": 3.49, "Ga–Ga": 3.5, "Ge–Ge": 3.59, "Sn–Ge": 3.78}, "lowest_mixture_of_other_formulas": [{"formula": "Ga4SnS7", "space_group": "Pc", "share_of_atoms": 0.4, "formation_energy_eV_per_atom": -0.779}, {"formula": "GeS2", "space_group": "I-42d", "share_of_atoms": 0.3, "formation_energy_eV_per_atom": -0.399, "structure_is_from": "the Materials Project"}, {"formula": "Ga2Sn2S5", "space_group": "Pna2_1", "share_of_atoms": 0.3, "formation_energy_eV_per_atom": -0.699, "structure_is_from": "the Materials Project"}], "energy_above_that_mixture_meV_per_atom": 48}, "measured": ["Measured: density 3.651 g/cm³ (orthorhombic, calculated from X-ray cell).", "Measured: volume 23.79 Å³/atom (298 K, diffraction)."], "structure": {"cell": {"a": 7.167, "b": 45.27, "c": 11.646}, "sites": [["Ga", "16b", 0.0075, 0.1844, 0], ["Ga", "16b", 0.0268, 0.1336, 0.2306], ["Sn", "16b", 0.04, 0.3256, 0.0976], ["Ge", "8a", 0, 0, 0.3129], ["Ge", "8a", 0, 0, 0.8022], ["S", "16b", -0.0021, 0.0397, 0.2031], ["S", "16b", 0.0135, 0.3695, 0.924], ["S", "16b", -0.0049, 0.1441, 0.8933], ["S", "16b", 0.0074, 0.2544, 0.1773], ["S", "16b", 0.0172, 0.0392, 0.6861], ["S", "16b", 0.0923, 0.1809, 0.1857]], "relaxed_in": "r²SCAN+rVV10", "before_relaxation": {"source": "a calculated one from the Materials Project", "space_group": "Fdd2", "cell": {"a": 7.259, "b": 45.747, "c": 12.06}, "sites": [["Ga", "16b", 0.0099, 0.183, 0], ["Ga", "16b", 0.0344, 0.1339, 0.2278], ["Sn", "16b", 0.0325, 0.3236, 0.0823], ["Ge", "8a", 0, 0, 0.3041], ["Ge", "8a", 0, 0, 0.7956], ["S", "16b", 0.0023, 0.0402, 0.2004], ["S", "16b", 0.0024, 0.3684, 0.9187], ["S", "16b", 0.0046, 0.1435, 0.8942], ["S", "16b", 0.0065, 0.2548, 0.1655], ["S", "16b", 0.0135, 0.0392, 0.6837], ["S", "16b", 0.0911, 0.1813, 0.1804]]}}, "notes_on_the_results": {"notes": ["DFT reaches this structure both by itself and after a learned potential has taken the relaxation's first steps. No distortion of lower symmetry was looked for, except any that an order of spins or orbitals brings, so the crystal may be unstable against one.", "In a separate calculation of its elastic constants at 0 K, a strain lowered the structure's energy, so it came out mechanically unstable. These values are for it undistorted.", "Through its 4 S, Ga1 shares an edge with 1 Sn, and corners with 2 Ga (Ga–S–Ga 104°), 1 Sn and 2 Ge. Through its 4 S, Ga2 shares an edge with 1 Sn, and corners with 4 Ga (Ga–S–Ga 101 to 104°) and 3 Sn. Through its 6 S, Sn shares edges with 2 Ga and 2 Ge, and corners with 4 Ga and 2 Sn (Sn–S–Sn 133°). Through its 4 S, each Ge shares edges with 2 Sn, and corners with 2 Ga and 2 Ge (Ge–S–Ge 104°).", "The formation energy is relative to α-Ga, grey Sn, diamond Ge and orthorhombic S₈.", "The relaxed crystal is itself among the listed phases, one from the Materials Project, and the Materials Project or the COD lists a sample in its space group.", "No moments survive from a start with parallel spins.", "The band gap is direct, at Γ."]}, "run_times": {"relaxation_and_ground_state": ["The learned potential PET-MAD, first guess at the structure, which DFT may not use (40 atoms): 12 s on 4 vCPUs (Intel Xeon).", "r²SCAN+rVV10 single point, 3 runs (40 atoms): from 24 s (15 k-points, spin-polarised) to 31 s (45 k-points) on 16 vCPUs (AMD EPYC), summing to 86 s.", "r²SCAN+rVV10 single point (40 atoms, 9 k-points): 33 s on 4 vCPUs (AMD EPYC).", "r²SCAN+rVV10 relaxation, 2 runs (40 atoms, 7 steps): 32 s (9 k-points) and 44 s (15 k-points) on 16 vCPUs (AMD EPYC).", "r²SCAN+rVV10 single point with band energies, 3 runs (40 atoms, 15 k-points): from 16 s (bands at 7 k-points) to 40 s (bands at 36 k-points) on 16 vCPUs (AMD EPYC), summing to 77 s.", "r²SCAN+rVV10+SOC single point with band energies (40 atoms, 9 k-points, bands at 8 k-points): 53 s on 16 vCPUs (AMD EPYC).", "Together these used 81 vCPU-minutes."]}}